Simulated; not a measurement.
{"formula": "TlMnCl3", "space_group": "Pm-3m", "property": "relaxed structure and ground state", "method": {"name": "vdW-DF3-opt2", "program": "VASP 6.6.1", "in_general": "The crystal is relaxed with density functional theory in VASP, a plane-wave PAW code, using vdW-DF3-opt2, a nonlocal van der Waals functional, with spin. DFT starts from a learned potential's guess (PET-MAD or PET-OMat) where that lies near the starting structure, and from the starting structure too where the guess goes far. A few collinear magnetic orders are tried wherever a moment survives, and the relaxation keeps the starting symmetry unless such an order lowers it. All this is at 0 K, for perfectly ordered crystals, without zero-point energy, spin–orbit coupling or a Hubbard U. VASP gives the energies, forces and stresses, and our own optimiser moves the atoms and the cell, with the stress corrected for the finite cutoff.", "caveats": ["Spin–orbit coupling, which is left out, may narrow this gap. In our tests on 202 insulators with thallium, pooled over methods from PBE and r²SCAN to hybrids and G₀W₀, it took 0.15 eV off the gap in the median, and up to 1.0.", "This functional's exchange is a GGA's, which makes a magnetic insulator's gap far too narrow, or closes it. In our test rev-vdW-DF2 gave NiCl₂ 1.0 eV, where HSE06 gave 4.2."]}, "notes": ["This functional's exchange is a GGA's, which makes a magnetic insulator's gap far too narrow, or closes it. In our test rev-vdW-DF2 gave NiCl₂ 1.0 eV, where HSE06 gave 4.2."], "values": {"volume_Å3_per_atom": 24.29, "density_g_per_cm3": 5.0, "formation_energy_eV_per_atom": -1.223, "band_gap_eV": 2.29, "least_direct_gap_eV": 2.29, "magnetic_order": "antiferromagnetic", "net_spin_moment_μB_per_formula_unit": 0.0, "largest_atomic_spin_moment_μB": 4.19}, "structure": {"cell": {"a": 4.952}, "sites": [["Tl", "1a", 0, 0, 0], ["Mn", "1b", 0.5, 0.5, 0.5], ["Cl", "3c", 0, 0.5, 0.5]], "relaxed_in": "vdW-DF3-opt2", "starting_structure": "a calculated one from the Materials Project", "before_relaxation": {"space_group": "Pm-3m", "cell": {"a": 5.069}, "sites": [["Tl", "1a", 0, 0, 0], ["Mn", "1b", 0.5, 0.5, 0.5], ["Cl", "3c", 0, 0.5, 0.5]]}}, "notes_on_the_results": {"notes": ["Relaxed TlMnCl₃: space group Pm-3m, 5 atoms in the primitive cell, 24.29 Å³ per atom, 5.00 g/cm³", "Neighbours: Tl has 12 Cl at 3.50 Å [TlCl₁₂ cuboctahedron]. Mn has 6 Cl at 2.48 Å [MnCl₆ octahedron]. Cl has 2 Mn at 2.48 Å (180° apart) and 4 Tl at 3.50 Å.", "Formation energy: −1.223 eV per atom, from hcp Tl (space group P6_3/mmc), antiferromagnetic fcc Mn (space group Fm-3m, not its usual form) and Cl₂ molecules.", "Magnetism: antiferromagnetic, with no net moment. Spins are opposed in all of the Mn–Mn pairs at 4.95 Å and in none at 7.00 Å. The spins form alternating (111) layers, 2.9 Å apart. The pairs that Cl bridges at over 140° are Mn–Cl–Mn at 4.95 Å (180°), all opposed. The moments within atomic spheres, whose radii are about 0.4 of each atom's shortest bond and so grow with it, are Mn ±4.19 μB.", "This is the lowest state found from four collinear starts. On the structure relaxed from parallel spins, rougher runs with fewer k-points give the states these energies in meV per Mn, by the share of Mn–Mn pairs that are opposed: this order (all at 4.98 Å), −130; 2/3 at 4.98 Å, −96; 1/3 at 4.98 Å, −53; parallel, 0. With each relaxed and with the full k-points, this state lies 137 meV per Mn below parallel spins.", "Band gap (vdW-DF3-opt2): 2.29 eV, direct. That is in the zone of the magnetic cell, which is twice as large as the crystal's primitive cell and folds its bands. Spin–orbit coupling, which is left out, may narrow this gap. In our tests on 202 insulators with thallium, pooled over methods from PBE and r²SCAN to hybrids and G₀W₀, it took 0.15 eV off the gap in the median, and up to 1.0."]}, "run_times": {"this_calculation": ["The learned potential PET-OMat, first guess at the structure, which DFT may not use (5 atoms): 7 s on 4 vCPUs (AMD EPYC).", "VASP, vdW-DF3-opt2 single point, 5 runs (spin-polarised, light settings): from 19 s (5 atoms, 54 k-points) to 51 s (10 atoms, 16 k-points) on 16 vCPUs, summing to 3.0 min.", "The learned potential PET-OMat, finite-difference Hessian to precondition DFT's relaxation, 4 runs: from 9 s (5 atoms) to 11 s (10 atoms) on 4 vCPUs (AMD EPYC), summing to 39 s.", "VASP, vdW-DF3-opt2 relaxation, 4 runs (spin-polarised): from 1.8 min (10 atoms, 3×3×3 k-mesh, 2 steps) to 3.3 min (10 atoms, 5×5×5 k-mesh, 3 steps) on 16 vCPUs, summing to 9.1 min.", "VASP, vdW-DF3-opt2 single point with band energies (10 atoms, 5×5×5 k-mesh, bands at 24 k-points, spin-polarised): 2.9 min on 16 vCPUs (AMD EPYC).", "Together these used 4.1 vCPU-hours."]}}